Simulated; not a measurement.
{"material": "Pm-3m LaMg(100) on C2/m NbSb₂(20-1)", "family": "joints between two conductors", "design": {"substrate": "NbSb2", "film": "LaMg", "fit": 1}, "method": "One abrupt interface between two stoichiometric slabs in vacuum, at 0 K, with the film strained to the substrate. Indices are on the axes of each space group's standard setting. Each crystal was relaxed beforehand in r²SCAN+rVV10 in VASP. The learned potential PET-MAD ranked its faces and endings, and with D3 chose the arrangement, and but for magnetic metals and some other magnets set the film's thinning and inner displacements and each slab's far face, which DFT holds as they are. r²SCAN+rVV10 in our DFT code (PAW, 480 eV, dipole correction) relaxed up to 6 Å on each side of the interface, and the same atoms of each slab alone, for up to three pairs of endings. The values are those of the pair with the highest work of separation less the cost of its two cuts, which is the potential's less what the bare slabs gain in DFT.", "check_against_measurements": {"summary": "The works were compared with published values for 30 pairs. The 6 pairs of solid elements, whose values rest on estimated surface energies, were 0.27 J/m² off (root mean square), but the 24 of a metal on a carbide, nitride or boride, mostly measured as liquid drops and then raised by 28% (the median by which the solid metals' calculated surface energies exceed their liquids' measured surface tensions), were 1.3 J/m² too high on average, and their differences hardly beat predicting none (1.15 against 1.26 J/m²). The work functions of 41 faces, nearly all of elements, were 0.31 eV off, and 0.11 eV too low on average. Works between other compounds, and the distance, are unchecked. About a fifth of the library was added after this comparison: most of its magnets, ordered alloys and semimetals, every crystal of over 24 atoms, and those with Pr, Nd or a noble gas.", "properties": {"work of separation": {"bar": "missed, with an error in a change of 1.18 J/m², against a bar of 0.45 and 1.44 for predicting no change", "least_change_taken_as_resolved": "1.45 J/m²"}, "contact potential": {"bar": "missed, with an error in a change of 0.41 eV, against a bar of 0.30 and 0.82 for predicting no change", "least_change_taken_as_resolved": "0.45 eV"}}}, "warnings": ["Nothing tests how far the two crystals would react in time, or whether this interface could be grown. Other faces, endings or oxygen contents can give very different values."], "caution": "Some of these results are doubtful; see the notes after them.", "substrate": {"formula": "NbSb2", "space_group": "C2/m", "lattice_lengths_A": [10.262, 3.658, 8.371], "face": "(20-1)", "cells_in_the_ending": 1, "outer_planes_before_relaxing": "Sb, Sb at 0.3 Å, Nb at 1.0 Å, Nb at 2.1 Å", "on_the_relaxed_bare_face": "each element's outermost atom lies at a depth of 0.0 Å for Sb and 1.0 Å for Nb", "bare_work_function_eV": 4.83}, "film": {"formula": "LaMg", "space_group": "Pm-3m", "lattice_lengths_A": [3.963, 3.963, 3.963], "face": "(100)", "cells_in_the_ending": 1, "outer_planes_before_relaxing": "La, Mg at 2.0 Å", "on_the_relaxed_bare_face": "each element's outermost atom lies at a depth of 0.0 Å for La and 1.8 Å for Mg", "note": "The lattice lengths are the unstrained crystal's, and the bare levels the strained film's.", "bare_work_function_eV": 2.58}, "fit": "8 cells of LaMg(100) on 5 of NbSb₂(20-1), with [012] along [132], in 133.6 Å² and 138 atoms; the film is strained by +3.2% and +3.0% in the plane and −5.2% along its normal", "values": {"work_of_separation_J_per_m2": 2.25, "shortest_distance_across_A": 3.01, "contact_potential_eV": -2.25}, "standard_errors": {}, "definitions": {"work_of_separation_J_per_m2": "The energy to part the interface into two relaxed slabs, with the film still strained.", "shortest_distance_across_A": "The shortest distance between an atom of the substrate and one of the film.", "contact_potential_eV": "The film's work function less the substrate's, on the bare faces that join."}, "search": ["the learned potential PET-MAD, with D3's dispersion, relaxed 32 placings of 2 pairs of endings, and has a work of separation of 2.29 J/m² for this one", "NbSb₂ ends, before relaxing and in one cell of its face, in Sb, Sb at 0.3 Å, Nb at 1.0 Å, Nb at 2.1 Å", "LaMg ends, before relaxing and in one cell of its face, in La, Mg at 2.0 Å"], "other_endings": ["in the same DFT with LaMg ending in Mg, La at 2.0 Å, which ranks 0.53 J/m² behind: contact potential −1.25 eV and work of separation 1.71 J/m², with a bare work function of 3.58 eV for LaMg and Mg–Sb nearest across (its joined cell's furthest atom, of Mg, moved 1.38 Å; less sure, for a rearranged joined cell and a slab that may have changed form)"], "bonding": "shortest distance across 3.01 Å (La–Sb, the film's atom first); contacts within 1.17 times their covalent radii and 0.7 Å of both atoms' shortest: La–Sb 18.7 per nm² at 3.01–3.80 Å, La–Nb 3.0 per nm² at 3.27–3.46 Å", "structure": {"cell_A": [[-5.487, -7.305, 0.0], [12.802, -7.305, 0.0], [0.0, 0.0, 38.4]], "symbols": "Sb Sb Nb Nb Sb Sb Sb Sb Nb Nb Sb Sb Sb Sb Nb Nb Sb Sb Sb Sb Nb Nb Sb Sb Sb Sb Nb Nb Sb Sb Sb Sb Nb Nb Sb Sb Sb Sb Nb Nb Sb Sb Sb Sb Nb Nb Sb Sb Sb Sb Nb Nb Sb Sb Sb Sb Nb Nb Sb Sb Sb Sb Nb Nb Sb Sb Sb Sb Nb Nb Sb Sb Sb Sb Nb Nb Sb Sb Sb Sb Nb Nb Sb Sb Sb Sb Nb Nb Sb Sb Mg La Mg La Mg La Mg La Mg La Mg La Mg La Mg La Mg La Mg La Mg La Mg La Mg La Mg La Mg La Mg La Mg La Mg La Mg La Mg La Mg La Mg La Mg La Mg La", "substrate_atoms": 90, "positions_from_the_learned_potential_A": [[10.97, -8.09, 6.75], [-1.83, -4.89, 7.0], [-0.01, -2.78, 7.82], [-1.83, -7.18, 8.92], [-0.01, -5.09, 9.46], [10.97, -9.25, 9.85], [0.0, -0.05, 11.82], [0.0, -4.21, 12.14], [10.97, -9.43, 12.78], [0.0, -6.5, 13.93], [-1.83, -4.41, 14.57], [0.0, -1.27, 14.89], [-0.01, -6.69, 16.79], [-1.83, -3.5, 17.25], [0.02, -1.48, 17.9], [-1.88, -5.86, 18.81], [-0.04, -4.07, 19.87], [11.02, -7.91, 19.95], [-3.66, -8.09, 6.75], [1.82, -4.89, 7.0], [3.65, -2.78, 7.82], [1.82, -7.18, 8.92], [3.65, -5.09, 9.46], [1.82, -1.94, 9.85], [-1.83, -7.35, 11.82], [3.66, -4.21, 12.14], [1.83, -2.12, 12.78], [3.66, -6.5, 13.93], [1.83, -4.41, 14.57], [-1.83, -8.57, 14.89], [3.7, -6.69, 16.77], [1.85, -3.5, 17.24], [-1.82, -8.74, 17.91], [1.89, -5.84, 18.74], [3.65, -3.87, 19.98], [-3.65, -7.74, 20.02], [7.31, -8.09, 6.75], [7.31, -12.2, 7.0], [9.14, -10.09, 7.82], [7.31, -14.48, 8.92], [-3.66, -5.09, 9.46], [7.31, -9.25, 9.85], [9.14, -7.35, 11.82], [9.14, -11.51, 12.14], [7.32, -9.43, 12.78], [-3.66, -6.5, 13.93], [7.32, -11.72, 14.57], [9.14, -8.57, 14.89], [-3.68, -6.72, 16.82], [7.32, -10.83, 17.21], [9.11, -8.73, 17.9], [7.35, -13.15, 18.86], [9.08, -11.03, 19.76], [7.11, -7.71, 19.9], [-0.01, -8.09, 6.75], [5.48, -4.89, 7.0], [1.82, -10.09, 7.82], [5.48, -7.18, 8.92], [7.31, -5.09, 9.46], [-0.0, -9.25, 9.85], [1.83, -7.35, 11.82], [7.32, -4.21, 12.14], [-0.0, -9.43, 12.78], [7.32, -6.5, 13.93], [5.49, -4.41, 14.57], [1.83, -8.57, 14.89], [7.32, -6.67, 16.84], [5.47, -3.47, 17.2], [1.86, -8.75, 17.77], [5.46, -5.75, 18.79], [1.85, -10.94, 19.76], [0.12, -7.69, 19.85], [3.65, -8.09, 6.75], [3.65, -12.2, 7.0], [5.48, -10.09, 7.82], [9.14, -7.18, 8.92], [5.48, -12.4, 9.46], [3.65, -9.25, 9.85], [5.49, -7.35, 11.82], [5.49, -11.51, 12.14], [3.66, -9.43, 12.78], [10.97, -6.5, 13.93], [3.66, -11.72, 14.57], [5.49, -8.57, 14.89], [10.97, -6.71, 16.87], [3.67, -10.88, 17.24], [5.47, -8.77, 17.83], [9.14, -5.82, 18.99], [5.57, -11.12, 19.75], [3.71, -7.73, 19.91], [10.75, -9.3, 31.65], [6.17, -13.87, 29.79], [10.74, -9.3, 27.91], [6.14, -13.85, 26.01], [10.81, -9.39, 24.5], [6.38, -13.16, 22.15], [-0.22, -5.65, 31.65], [0.69, -2.91, 29.79], [-0.23, -5.65, 27.91], [0.75, -2.95, 26.16], [-0.21, -5.61, 24.42], [0.38, -2.23, 22.28], [-3.88, -7.48, 31.65], [-2.97, -4.73, 29.79], [-3.89, -7.47, 27.91], [-3.06, -4.71, 26.11], [-3.85, -7.43, 24.41], [-2.55, -5.27, 22.13], [5.26, -7.48, 31.65], [6.17, -4.73, 29.79], [5.26, -7.47, 27.91], [6.17, -4.71, 25.97], [5.39, -7.67, 24.24], [6.08, -5.32, 22.03], [1.61, -9.3, 31.65], [2.52, -6.56, 29.79], [1.6, -9.3, 27.91], [2.62, -6.69, 26.01], [1.44, -9.3, 24.13], [2.02, -6.01, 22.02], [3.44, -3.83, 31.65], [-1.14, -8.39, 29.79], [3.43, -3.82, 27.91], [-1.15, -8.36, 26.13], [3.32, -3.88, 24.31], [-1.4, -8.88, 22.19], [7.09, -11.13, 31.65], [8.0, -8.39, 29.79], [7.09, -11.13, 27.91], [8.0, -8.26, 26.17], [7.13, -10.87, 24.32], [8.78, -8.77, 22.14], [8.92, -5.65, 31.65], [4.34, -10.21, 29.79], [8.92, -5.65, 27.91], [4.29, -10.31, 26.07], [8.9, -5.69, 24.05], [4.01, -10.02, 22.17]], "relaxed_positions_A": [[10.97, -8.09, 6.75], [-1.83, -4.89, 7.0], [-0.01, -2.78, 7.82], [-1.83, -7.18, 8.92], [-0.01, -5.09, 9.46], [10.97, -9.25, 9.85], [0.0, -0.05, 11.82], [0.0, -4.21, 12.14], [10.97, -9.43, 12.78], [0.0, -6.5, 13.93], [-1.83, -4.41, 14.57], [0.0, -1.27, 14.89], [-0.0, -6.72, 16.82], [-1.85, -3.53, 17.3], [0.02, -1.49, 17.93], [-1.88, -5.89, 18.87], [-0.05, -4.09, 19.93], [10.99, -7.92, 19.96], [-3.66, -8.09, 6.75], [1.82, -4.89, 7.0], [3.65, -2.78, 7.82], [1.82, -7.18, 8.92], [3.65, -5.09, 9.46], [1.82, -1.94, 9.85], [-1.83, -7.35, 11.82], [3.66, -4.21, 12.14], [1.83, -2.12, 12.78], [3.66, -6.5, 13.93], [1.83, -4.41, 14.57], [-1.83, -8.57, 14.89], [3.69, -6.72, 16.8], [1.85, -3.5, 17.29], [-1.8, -8.73, 17.94], [1.89, -5.84, 18.8], [3.66, -3.88, 20.06], [-3.67, -7.72, 20.09], [7.31, -8.09, 6.75], [7.31, -12.2, 7.0], [9.14, -10.09, 7.82], [7.31, -14.48, 8.92], [-3.66, -5.09, 9.46], [7.31, -9.25, 9.85], [9.14, -7.35, 11.82], [9.14, -11.51, 12.14], [7.32, -9.43, 12.78], [-3.66, -6.5, 13.93], [7.32, -11.72, 14.57], [9.14, -8.57, 14.89], [-3.67, -6.75, 16.84], [7.3, -10.84, 17.25], [9.1, -8.74, 17.93], [7.32, -13.18, 18.87], [9.05, -11.1, 19.83], [7.12, -7.71, 19.94], [-0.01, -8.09, 6.75], [5.48, -4.89, 7.0], [1.82, -10.09, 7.82], [5.48, -7.18, 8.92], [7.31, -5.09, 9.46], [-0.0, -9.25, 9.85], [1.83, -7.35, 11.82], [7.32, -4.21, 12.14], [0.0, -9.43, 12.78], [7.32, -6.5, 13.93], [5.49, -4.41, 14.57], [1.83, -8.57, 14.89], [7.31, -6.7, 16.86], [5.46, -3.49, 17.25], [1.86, -8.76, 17.82], [5.44, -5.76, 18.84], [1.85, -11.01, 19.78], [0.16, -7.75, 19.89], [3.65, -8.09, 6.75], [3.65, -12.2, 7.0], [5.48, -10.09, 7.82], [9.14, -7.18, 8.92], [5.48, -12.4, 9.46], [3.65, -9.25, 9.85], [5.49, -7.35, 11.82], [5.49, -11.51, 12.14], [3.66, -9.43, 12.78], [10.97, -6.5, 13.93], [3.66, -11.72, 14.57], [5.49, -8.57, 14.89], [10.95, -6.74, 16.87], [3.66, -10.88, 17.27], [5.47, -8.77, 17.88], [9.14, -5.85, 19.0], [5.58, -11.17, 19.8], [3.69, -7.76, 19.94], [10.77, -9.32, 31.82], [6.19, -13.88, 29.96], [10.76, -9.31, 28.08], [6.17, -13.8, 26.14], [10.82, -9.3, 24.65], [6.51, -13.18, 22.15], [-0.21, -5.67, 31.82], [0.7, -2.92, 29.96], [-0.21, -5.66, 28.08], [0.78, -2.94, 26.28], [-0.17, -5.65, 24.58], [0.37, -2.31, 22.35], [-3.86, -7.49, 31.82], [-2.95, -4.75, 29.96], [-3.87, -7.49, 28.08], [-3.02, -4.7, 26.2], [-3.84, -7.43, 24.51], [-2.42, -5.23, 22.22], [5.28, -7.49, 31.82], [6.19, -4.75, 29.96], [5.27, -7.49, 28.08], [6.21, -4.75, 26.06], [5.41, -7.72, 24.37], [6.06, -5.36, 22.07], [1.62, -9.32, 31.82], [2.53, -6.58, 29.96], [1.62, -9.31, 28.08], [2.66, -6.71, 26.11], [1.39, -9.32, 24.22], [1.99, -6.06, 22.06], [3.45, -3.84, 31.82], [-1.13, -8.4, 29.96], [3.45, -3.84, 28.08], [-1.14, -8.4, 26.25], [3.37, -3.89, 24.4], [-1.48, -8.82, 22.2], [7.11, -11.15, 31.82], [8.02, -8.4, 29.96], [7.1, -11.14, 28.08], [8.02, -8.31, 26.33], [7.1, -10.86, 24.42], [8.84, -8.8, 22.16], [8.94, -5.67, 31.82], [4.36, -10.23, 29.96], [8.93, -5.66, 28.08], [4.25, -10.33, 26.17], [8.95, -5.79, 24.16], [3.94, -10.08, 22.16]], "largest_force_eV_per_A": 0.046}, "notes_on_the_results": {"warnings": ["NbSb₂ has few states at its Fermi level, which its faces, strain or doping can therefore move, and it's calculated without spin–orbit coupling."]}, "run_times": ["structure search with the learned potential PET-MAD and D3 (138 atoms): 226 s on 16 vCPUs (AMD EPYC).", "r²SCAN+rVV10 relaxation of a slab in our DFT code, 3 runs (90 to 138 atoms): 179 to 1,228 s each on 16 vCPUs (Intel Xeon).", "r²SCAN+rVV10 single point of a slab in our DFT code, 2 runs (138 atoms): 604 to 923 s each on 60 vCPUs (Intel Xeon).", "r²SCAN+rVV10 single point of a slab in our DFT code (90 atoms): 614 s on 16 vCPUs (Intel Xeon).", "r²SCAN+rVV10 relaxation of a slab in our DFT code, 2 runs (48 atoms): 237 to 347 s each on 16 vCPUs (Intel Xeon).", "r²SCAN+rVV10 single point of a slab in our DFT code, 2 runs (48 atoms): 561 to 723 s each on 16 vCPUs (Intel Xeon)."]}